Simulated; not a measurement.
{"formula": "Cs3AcPu2S6", "space_group": "C2/m", "property": "relaxed structure and formation energy", "method": {"name": "r²SCAN+rVV10", "program": "dft", "known_error": "On compounds of Pa to Cm in our tests, with or without rVV10, it missed over 50 measured formation enthalpies by 0.07 to 0.08 eV per atom and 147 volumes by 2.2% on average."}, "notes": ["A learned potential took the relaxation's first steps, and DFT finished it. No distortion of lower symmetry was looked for, except any that an order of spins or orbitals brings, so the crystal may be unstable against one.", "The hull is built from a list of measured and predicted phases of these elements, in the same method. Most of those were relaxed by a learned potential and then loosely by DFT, which in a few left the potential's cell as it was.", "In our tests the cohesive energies of Th to Cm missed by up to 1 eV per atom.", "The density takes Pu's mass number as 244.", "A label such as Cs1 counts that element's sites, in the structure's order.", "The formation energy is relative to bcc Cs, fcc Ac, distorted δ-Pu (not its usual form, antiferromagnetic in r²SCAN+rVV10, unlike the real metal) and orthorhombic S₈.", "Our list of phases has no other structure of this formula, so none was compared.", "A partly filled 5f shell has several states in r²SCAN, and a calculation can end in one that is up to 0.1 eV per atom above the lowest, with another gap and another ranking of the magnetic orders.", "The moments on plutonium are the spins alone, without the orbital moment, which opposes the spin and is usually as large or larger. The real moments on plutonium, and their order, may be quite different, or they may vanish. With five 5f electrons plutonium's real moment is about 1 μB at most, and with six it is zero, so a larger spin here doesn't mean a larger real moment.", "Actinium and plutonium have no stable isotopes, so this crystal is radioactive.", "Its gap is called direct or indirect in the zone of the magnetic cell, which is 4 times as large as the crystal's primitive cell and folds its bands. r²SCAN puts the filled 5f levels of plutonium too high and the empty ones too low, so the real gap may be much wider than r²SCAN's.", "r²SCAN+rVV10 can choose the wrong magnetic order, or give one to a crystal that really has none."], "caution": "Some of these results are doubtful; see the notes after them.", "values": {"formation_energy_eV_per_atom": -2.025, "energy_above_hull_meV_per_atom": 10, "cohesive_energy_eV_per_atom": 4.7, "band_gap_eV": 0.92, "gap_is_direct": true, "least_direct_gap_eV": 0.92, "density_g_per_cm3": 5.71, "volume_Å3_per_atom": 31.66, "magnetic_order": "antiferromagnetic", "kind_of_order_is_decided_in_this_method": true, "net_moment_μB_per_formula_unit": 0.0, "dimensions_of_bonding": 3, "is_polar": false, "nearest_neighbours_Å": {"Pu–S": 2.84, "Ac–S": 2.98, "Cs–S": 3.44}, "neighbours": {"Cs1": "6 S (2 at 3.44 and 4 at 3.55 Å)", "Cs2": "6 S (2 at 3.45, 2 at 3.54 and 2 at 3.56 Å)", "Ac": "6 S at 2.98 Å [AcS₆ octahedron, angles 83 to 97°]", "Pu": "6 S at 2.84 Å [PuS₆ octahedron, angles 82 to 95°]", "S1": "2 Pu at 2.84 Å, 1 Ac at 2.98 Å and 3 Cs (1 at 3.44 and 2 at 3.54 Å)", "S2": "2 Pu at 2.84 Å, 1 Ac at 2.98 Å and 3 Cs (1 at 3.45, 1 at 3.55 and 1 at 3.56 Å)"}, "lowest_mixture_of_other_formulas": [{"formula": "CsPuS2", "space_group": "P6_3/mmc", "share_of_atoms": 0.667, "formation_energy_eV_per_atom": -1.956, "structure_is_from": "Alexandria"}, {"formula": "CsAcS2", "space_group": "P6_3/mmc", "share_of_atoms": 0.333, "formation_energy_eV_per_atom": -2.192, "structure_is_by_analogy": true}], "energy_above_that_mixture_meV_per_atom": 10}, "structure": {"cell": {"a": 7.397, "b": 12.811, "c": 8.389, "beta": 107.14}, "sites": [["Cs", "2a", 0, 0, 0], ["Cs", "4g", 0, 0.3359, 0], ["Ac", "2d", 0, 0.5, 0.5], ["Pu", "4h", 0, 0.1669, 0.5], ["S", "4i", 0.2139, 0, 0.6866], ["S", "8j", 0.2369, 0.3258, 0.6878]], "relaxed_in": "r²SCAN+rVV10", "before_relaxation": {"source": "a calculated one from the Alexandria database", "space_group": "C2/m", "cell": {"a": 7.414, "b": 12.838, "c": 8.441, "beta": 107.04}, "sites": [["Cs", "2a", 0, 0, 0], ["Cs", "4g", 0, 0.3353, 0], ["Ac", "2d", 0, 0.5, 0.5], ["Pu", "4h", 0, 0.1668, 0.5], ["S", "4i", 0.2098, 0, 0.6832], ["S", "8j", 0.2372, 0.3244, 0.6842]]}}, "notes_on_the_results": {"notes": ["Through its 6 S, Ac shares edges with 6 Pu. Through its 6 S, Pu shares edges with 3 Ac and 3 Pu. That count leaves out Cs.", "In its magnetic order, a distortion shifts atoms by up to 0.02 Å, which is averaged out in the structure that is given.", "A further run with spin–orbit coupling didn't finish."]}, "run_times": {"relaxation_and_ground_state": ["The learned potential PET-OMat, first guess at the structure, which DFT may not use (12 atoms): 11 s on 4 vCPUs (AMD EPYC).", "r²SCAN+rVV10 single point, 4 runs (12 atoms, spin-polarised): from 1.9 min (32 k-points, light settings) to 4.2 min (3×3×3 k-mesh) on 4 vCPUs (Intel Xeon), summing to 11 min.", "r²SCAN+rVV10 single point, 16 runs (spin-polarised): from 18 s (12 atoms, 42 k-points, light settings) to 9.0 min (48 atoms, 12 k-points, light settings) on 16 vCPUs, summing to 24 min.", "r²SCAN+rVV10 single point (48 atoms, 40 k-points, spin-polarised): 80 min on 32 vCPUs (Intel Xeon).", "r²SCAN+rVV10 relaxation, 3 runs (spin-polarised): from 2.5 min (12 atoms, 48 k-points, 5 steps) to 62 min (48 atoms, 16 k-points, 4 steps) on 16 vCPUs (Intel Xeon), summing to 71 min.", "r²SCAN+rVV10 single point, with its SCF unconverged (48 atoms, 40 k-points, spin-polarised): 37 min on 16 vCPUs (Intel Xeon).", "r²SCAN+rVV10 single point with band energies, with its SCF unconverged, 3 runs (48 atoms, spin-polarised): from 19 min (12 k-points, bands at 14 k-points) to 82 min (40 k-points, bands at 90 k-points) on 16 vCPUs (Intel Xeon), summing to 2.8 h.", "r²SCAN+rVV10 single point with band energies, 3 runs (48 atoms, spin-polarised): from 55 min (40 k-points, bands at 90 k-points) to 64 min (12 k-points, bands at 14 k-points) on 32 vCPUs (Intel Xeon), summing to 2.9 h.", "r²SCAN+rVV10+SOC single point with band energies, with its SCF unconverged, 2 runs (48 atoms, 12 k-points, bands at 14 k-points): 87 min to 3.0 h each on 32 vCPUs (Intel Xeon).", "r²SCAN+rVV10+SOC single point with band energies, out of memory (48 atoms, 12 k-points, bands at 14 k-points): 2 s on 32 vCPUs (Intel Xeon).", "Together these used 359 vCPU-hours."]}}